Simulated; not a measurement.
{"material": "amorphous Sc₁O₀.₉₁N₀.₃₉ on SiGe", "family": "amorphous insulators on silicon, germanium and other cubic channels", "design": {"channel": "SiGe", "host": "Sc", "guest": null, "share": 0.4, "nitrogen": 0.3}, "what": "one periodic stack of amorphous Sc₁O₀.₉₁N₀.₃₉ and SiGe(001), with two interfaces", "formula": "Sc56Ge44N26O61Si44", "method": "A stack is periodic, with two abrupt interfaces on SiGe(001), and has no native oxide, interlayer, hydrogen or fixed charge. The insulator has just enough extra anions to take the electrons of the faces' cut bonds. The channel is an unstrained, ordered cell of eight atoms, and not a random alloy. The insulator was melted and quenched between the faces by the learned potential PET-MAD, with every mass set to 25 u, under restraints that keep the channel whole, its back bonds free of anions, the anions apart and the film unpolarised. Then r²SCAN relaxed it for up to about eight steps at one k-point, with the channel's inner planes held, and lined up the two sides by the potentials at their atoms. The insulator's edges are medians over 6 cells of the glass alone, which PET-MAD quenched and r²SCAN relaxed. They are from PBE0 with 1/ε∞ of exact exchange, in one snapshot of PET-MAD's zero-point and 300 K vibrations. The channel's edges are HSE06's at r²SCAN's lattice, with the valence edge raised as spin–orbit coupling raises r²SCAN's. The code is our DFT code, but for the channel's lattice and spin–orbit shift and the glass's ε∞, which are VASP's.", "check_against_measurements": {"summary": "This method failed its check, against internal photoemission from one group on 12 channels and photoemission from seven groups on silicon. Between channels, a change in the insulator's conduction edge over the channel's valence edge was 0.68 eV off (root mean square), where 0.5 was allowed and predicting no change gives 0.70. A change of insulator was 0.69 eV off for electrons, against 0.64, and 0.87 for holes, against 0.92. Without silica, both were about twice as far off as predicting no change. Against internal photoemission, the conduction edges of insulators other than silica lay 0.5 eV too low on silicon, on average, and 0.5 eV too high on germanium. Barriers for holes were 0.7 eV too high on average, and Al₂O₃'s and HfO₂'s on silicon 0.9 to 2.3 eV too high. Nine of the alloy channels weren't compared, SiGe among them. The channel's gap, which the barrier for electrons subtracts, is unchecked, as are the density, the permittivity and the bonds.", "properties": {}}, "caveats": ["The potential feels no long-range field, and it sets where the ions near the interface end up, and so the interface's dipole. Melting eight pairs again in r²SCAN moved their mean barriers by up to 0.7 eV, and the standard errors leave that out.", "A stack has a gap if r²SCAN gives it over 0.3 eV at its one k-point. The others are averaged in, and the mean is unsound if they are the majority.", "By our own rule, a cell is partly crystallised if its cations' strongest Bragg peak is over half a perfect crystal's. Glassy ones have 0.15 to 0.4 of it, and some lie between.", "The hybrid's gaps of these glasses can miss those of real films by about 2 eV either way. Silica's is 9.9 eV against a measured 8.9 (Afanas'ev and Stesmans, 2000)."], "this_stack": {"electron_barrier_ev": 1.541, "hole_barrier_ev": 1.546, "r2scan_gap_at_one_k_point_ev": 0.104}, "mean_of_all_stacks": {"electron_barrier_ev": 1.662, "hole_barrier_ev": 1.426, "percent_with_a_gap": 50.0}, "partly_crystallised": false, "strongest_bragg_peak_of_the_cations": 0.261, "mean_atom_of_the_channel_faces": {"bonds_to_insulator_anions": 1.812, "bonds_to_insulator_cations": 0.062, "bonds_along_the_face": 0.125, "share_with_under_four_bonds": 0.062}, "largest_force_left_ev_angstrom": 0.057, "quench_ps": 13.8, "structure_from_learned_potential": {"lattice_angstrom": [[11.106, 0.0, 0.0], [0.0, 11.106, 0.0], [0.0, 0.0, 31.387]], "sites_fractional": [["Si", 0.0463, 0.0263, 0.4485], ["Ge", 0.247, 0.251, 0.4401], ["Si", 0.0159, 0.519, 0.4438], ["Ge", 0.2344, 0.7251, 0.4388], ["Si", 0.5222, 0.0215, 0.4516], ["Ge", 0.7345, 0.2358, 0.4408], ["Si", 0.5267, 0.5273, 0.4523], ["Ge", 0.7218, 0.7398, 0.4519], ["Si", 0.1196, 0.3803, 0.3976], ["Ge", 0.3905, 0.1278, 0.4011], ["Si", 0.1224, 0.8789, 0.3998], ["Ge", 0.3917, 0.6175, 0.3994], ["Si", 0.6157, 0.3835, 0.4013], ["Ge", 0.8895, 0.1184, 0.4027], ["Si", 0.6176, 0.8774, 0.4022], ["Ge", 0.8735, 0.6358, 0.4031], ["Si", 0.0014, 0.2492, 0.3549], ["Ge", 0.2532, 0.0026, 0.3561], ["Si", 0.001, 0.7513, 0.3556], ["Ge", 0.2503, 0.5024, 0.3546], ["Si", 0.5063, 0.2536, 0.3548], ["Ge", 0.7486, 0.9987, 0.3572], ["Si", 0.5034, 0.7539, 0.3551], ["Ge", 0.7499, 0.5037, 0.3569], ["Si", 0.1223, 0.125, 0.3096], ["Ge", 0.3778, 0.375, 0.3096], ["Si", 0.1223, 0.625, 0.3096], ["Ge", 0.3778, 0.875, 0.3096], ["Si", 0.6223, 0.125, 0.3096], ["Ge", 0.8778, 0.375, 0.3096], ["Si", 0.6223, 0.625, 0.3096], ["Ge", 0.8778, 0.875, 0.3096], ["Si", 0.0027, 0.0, 0.2654], ["Ge", 0.2472, 0.25, 0.2654], ["Si", 0.0027, 0.5, 0.2654], ["Ge", 0.2472, 0.75, 0.2654], ["Si", 0.5027, 0.0, 0.2654], ["Ge", 0.7472, 0.25, 0.2654], ["Si", 0.5027, 0.5, 0.2654], ["Ge", 0.7472, 0.75, 0.2654], ["Si", 0.1223, 0.375, 0.2212], ["Ge", 0.3778, 0.125, 0.2212], ["Si", 0.1223, 0.875, 0.2212], ["Ge", 0.3778, 0.625, 0.2212], ["Si", 0.6223, 0.375, 0.2212], ["Ge", 0.8778, 0.125, 0.2212], ["Si", 0.6223, 0.875, 0.2212], ["Ge", 0.8778, 0.625, 0.2212], ["Si", 0.0027, 0.25, 0.1769], ["Ge", 0.2472, 0.0, 0.1769], ["Si", 0.0027, 0.75, 0.1769], ["Ge", 0.2472, 0.5, 0.1769], ["Si", 0.5027, 0.25, 0.1769], ["Ge", 0.7472, 0.0, 0.1769], ["Si", 0.5027, 0.75, 0.1769], ["Ge", 0.7472, 0.5, 0.1769], ["Si", 0.1223, 0.125, 0.1327], ["Ge", 0.3778, 0.375, 0.1327], ["Si", 0.1223, 0.625, 0.1327], ["Ge", 0.3778, 0.875, 0.1327], ["Si", 0.6223, 0.125, 0.1327], ["Ge", 0.8778, 0.375, 0.1327], ["Si", 0.6223, 0.625, 0.1327], ["Ge", 0.8778, 0.875, 0.1327], ["Si", 0.999, 0.0006, 0.0893], ["Ge", 0.2552, 0.2454, 0.0852], ["Si", 0.0037, 0.499, 0.0914], ["Ge", 0.2468, 0.7551, 0.0871], ["Si", 0.501, 0.0012, 0.085], ["Ge", 0.7509, 0.2458, 0.0902], ["Si", 0.5055, 0.4996, 0.0863], ["Ge", 0.7469, 0.7506, 0.0846], ["Si", 0.1201, 0.3776, 0.0475], ["Ge", 0.3819, 0.1215, 0.0335], ["Si", 0.1106, 0.8784, 0.0435], ["Ge", 0.3864, 0.6369, 0.0429], ["Si", 0.6267, 0.3606, 0.0448], ["Ge", 0.8805, 0.1277, 0.0447], ["Si", 0.6297, 0.8899, 0.0385], ["Ge", 0.8797, 0.6094, 0.0454], ["Si", 0.0009, 0.2585, 0.0011], ["Ge", 0.1881, 0.0362, 0.9923], ["Si", 0.0113, 0.7194, 0.0006], ["Ge", 0.2331, 0.5189, 0.0041], ["Si", 0.5581, 0.2193, 0.9917], ["Ge", 0.7306, 0.0532, 0.9932], ["Si", 0.5047, 0.7692, 0.9936], ["Ge", 0.7834, 0.4472, 0.9994], ["O", 0.6264, 0.6841, 0.7283], ["Sc", 0.9019, 0.1274, 0.5963], ["Sc", 0.3632, 0.6179, 0.8496], ["Sc", 0.5873, 0.0932, 0.6372], ["O", 0.3823, 0.0534, 0.7747], ["O", 0.2373, 0.4876, 0.556], ["Sc", 0.2466, 0.7668, 0.9484], ["Sc", 0.3553, 0.0198, 0.7099], ["Sc", 0.3267, 0.558, 0.6103], ["O", 0.2599, 0.7604, 0.8104], ["O", 0.2772, 0.1749, 0.6841], ["O", 0.7938, 0.76, 0.7987], ["O", 0.2614, 0.2408, 0.5519], ["O", 0.9798, 0.9589, 0.6012], ["Sc", 0.6374, 0.713, 0.5981], ["Sc", 0.9621, 0.7447, 0.7254], ["Sc", 0.6439, 0.4084, 0.6219], ["N", 0.5969, 0.9031, 0.7855], ["N", 0.8104, 0.021, 0.9433], ["Sc", 0.7496, 0.6254, 0.6812], ["Sc", 0.2201, 0.2962, 0.9317], ["O", 0.4381, 0.468, 0.4871], ["Sc", 0.4071, 0.871, 0.799], ["O", 0.5855, 0.0518, 0.5741], ["O", 0.5223, 0.796, 0.5612], ["O", 0.2244, 0.4119, 0.6406], ["N", 0.4687, 0.9708, 0.4994], ["O", 0.9954, 0.8441, 0.875], ["Sc", 0.892, 0.3707, 0.5343], ["Sc", 0.6726, 0.3178, 0.7174], ["O", 0.6611, 0.7912, 0.6543], ["Sc", 0.8424, 0.4089, 0.9116], ["Sc", 0.6383, 0.749, 0.8349], ["Sc", 0.5993, 0.8595, 0.7185], ["O", 0.7409, 0.3891, 0.7766], ["Sc", 0.1095, 0.4, 0.8312], ["Sc", 0.7177, 0.579, 0.7717], ["N", 0.129, 0.6344, 0.9771], ["N", 0.0968, 0.3819, 0.7304], ["O", 0.6861, 0.1554, 0.7509], ["N", 0.6948, 0.0881, 0.8425], ["O", 0.0196, 0.9765, 0.4972], ["O", 0.1361, 0.0497, 0.8159], ["O", 0.7175, 0.5809, 0.8373], ["Sc", 0.3727, 0.3812, 0.7823], ["N", 0.4855, 0.2556, 0.8251], ["O", 0.0249, 0.7883, 0.7912], ["Sc", 0.5971, 0.4378, 0.8344], ["O", 0.9694, 0.4658, 0.4886], ["N", 0.9002, 0.3473, 0.9742], ["O", 0.4089, 0.147, 0.6175], ["Sc", 0.2389, 0.0859, 0.6252], ["Sc", 0.9714, 0.9234, 0.9328], ["Sc", 0.3964, 0.3835, 0.5393], ["Sc", 0.2708, 0.769, 0.6922], ["N", 0.2481, 0.9854, 0.5639], ["O", 0.4059, 0.843, 0.9647], ["Sc", 0.3594, 0.0028, 0.9135], ["O", 0.5822, 0.6793, 0.9641], ["O", 0.7892, 0.7964, 0.5839], ["Sc", 0.2142, 0.4948, 0.7012], ["O", 0.7448, 0.5671, 0.6114], ["Sc", 0.7886, 0.9352, 0.7837], ["O", 0.0263, 0.7393, 0.5582], ["Sc", 0.5741, 0.2082, 0.8829], ["O", 0.5351, 0.0397, 0.911], ["O", 0.3944, 0.841, 0.7315], ["O", 0.2582, 0.5082, 0.8105], ["N", 0.7689, 0.8347, 0.4957], ["O", 0.7643, 0.2903, 0.5814], ["O", 0.8474, 0.288, 0.7037], ["Sc", 0.1445, 0.8596, 0.5995], ["O", 0.0058, 0.237, 0.5481], ["O", 0.325, 0.9577, 0.8543], ["N", 0.1786, 0.9399, 0.9428], ["O", 0.9621, 0.3124, 0.8057], ["O", 0.0397, 0.5763, 0.8354], ["O", 0.3577, 0.6231, 0.6706], ["Sc", 0.129, 0.3522, 0.5843], ["N", 0.2322, 0.9227, 0.6577], ["N", 0.7158, 0.4948, 0.9482], ["N", 0.6402, 0.4783, 0.6854], ["O", 0.0814, 0.1998, 0.6239], ["Sc", 0.7917, 0.2283, 0.8114], ["O", 0.584, 0.2595, 0.66], ["O", 0.3149, 0.441, 0.962], ["Sc", 0.1353, 0.8841, 0.8349], ["O", 0.2161, 0.2706, 0.8037], ["Sc", 0.6961, 0.9769, 0.8949], ["N", 0.628, 0.6204, 0.472], ["Sc", 0.3602, 0.8454, 0.5361], ["O", 0.8928, 0.0915, 0.782], ["Sc", 0.4165, 0.1092, 0.5527], ["Sc", 0.6338, 0.9157, 0.531], ["Sc", 0.4921, 0.5517, 0.7161], ["Sc", 0.157, 0.6355, 0.5307], ["O", 0.7328, 0.7947, 0.887], ["Sc", 0.1084, 0.2504, 0.686], ["Sc", 0.0847, 0.5696, 0.9063], ["O", 0.0367, 0.1158, 0.7171], ["Sc", 0.6807, 0.188, 0.5359], ["Sc", 0.9222, 0.4107, 0.7443], ["N", 0.1506, 0.1327, 0.4623], ["N", 0.8197, 0.9049, 0.7173], ["Sc", 0.9119, 0.6408, 0.5967], ["O", 0.4837, 0.5045, 0.8818], ["N", 0.8679, 0.5875, 0.7323], ["O", 0.2657, 0.7515, 0.4944], ["N", 0.5119, 0.5177, 0.784], ["Sc", 0.1452, 0.6473, 0.7855], ["O", 0.9877, 0.4785, 0.5797], ["O", 0.5229, 0.0093, 0.6884], ["Sc", 0.8277, 0.8845, 0.6456], ["O", 0.2411, 0.6693, 0.896], ["Sc", 0.3976, 0.3115, 0.6581], ["O", 0.3073, 0.1706, 0.897], ["O", 0.6358, 0.1167, 0.4659], ["N", 0.4691, 0.447, 0.6014], ["O", 0.9194, 0.7212, 0.6551], ["N", 0.3774, 0.4006, 0.7165], ["O", 0.805, 0.0482, 0.5478], ["Sc", 0.768, 0.6797, 0.9377], ["Sc", 0.5208, 0.4739, 0.9421], ["N", 0.1411, 0.6682, 0.7205], ["O", 0.2619, 0.7197, 0.5801], ["Sc", 0.8546, 0.0986, 0.7137], ["Sc", 0.0607, 0.1701, 0.7787], ["O", 0.4694, 0.7581, 0.847], ["O", 0.9012, 0.5879, 0.9027], ["O", 0.7749, 0.2901, 0.4929], ["O", 0.511, 0.2489, 0.5328], ["Sc", 0.3047, 0.1357, 0.8305], ["Sc", 0.1364, 0.1137, 0.5268], ["Sc", 0.5641, 0.0959, 0.792], ["N", 0.5376, 0.2888, 0.9451], ["Sc", 0.9077, 0.7018, 0.8443], ["O", 0.787, 0.0701, 0.6462], ["O", 0.7271, 0.3262, 0.8689], ["N", 0.1141, 0.1814, 0.9751], ["Sc", 0.8992, 0.8882, 0.5359], ["N", 0.9128, 0.7775, 0.9656], ["N", 0.1024, 0.3927, 0.8965], ["O", 0.1232, 0.6135, 0.4612]]}, "structure_after_r2scan": {"lattice_angstrom": [[11.106, 0.0, 0.0], [0.0, 11.106, 0.0], [0.0, 0.0, 31.387]], "sites_fractional": [["Si", 0.0419, 0.02, 0.4469], ["Ge", 0.2288, 0.2287, 0.4317], ["Si", 0.0108, 0.5155, 0.4436], ["Ge", 0.2286, 0.7219, 0.439], ["Si", 0.5283, 0.0127, 0.4521], ["Ge", 0.7334, 0.2341, 0.4411], ["Si", 0.5178, 0.5178, 0.4493], ["Ge", 0.7196, 0.735, 0.4516], ["Si", 0.1155, 0.3812, 0.3963], ["Ge", 0.396, 0.1205, 0.401], ["Si", 0.1215, 0.8747, 0.399], ["Ge", 0.3845, 0.6184, 0.399], ["Si", 0.6164, 0.3779, 0.4007], ["Ge", 0.8861, 0.1177, 0.4028], ["Si", 0.6189, 0.8752, 0.4007], ["Ge", 0.8714, 0.6318, 0.4017], ["Si", 0.9986, 0.246, 0.3549], ["Ge", 0.2513, 0.0001, 0.356], ["Si", 0.9988, 0.7496, 0.3551], ["Ge", 0.2491, 0.501, 0.3538], ["Si", 0.5052, 0.2519, 0.3543], ["Ge", 0.7483, 0.998, 0.3565], ["Si", 0.5018, 0.7517, 0.3553], ["Ge", 0.7475, 0.5003, 0.3566], ["Si", 0.1223, 0.125, 0.3096], ["Ge", 0.3778, 0.375, 0.3096], ["Si", 0.1223, 0.625, 0.3096], ["Ge", 0.3778, 0.875, 0.3096], ["Si", 0.6223, 0.125, 0.3096], ["Ge", 0.8778, 0.375, 0.3096], ["Si", 0.6223, 0.625, 0.3096], ["Ge", 0.8778, 0.875, 0.3096], ["Si", 0.0027, 0.0, 0.2654], ["Ge", 0.2472, 0.25, 0.2654], ["Si", 0.0027, 0.5, 0.2654], ["Ge", 0.2472, 0.75, 0.2654], ["Si", 0.5027, 0.0, 0.2654], ["Ge", 0.7472, 0.25, 0.2654], ["Si", 0.5027, 0.5, 0.2654], ["Ge", 0.7472, 0.75, 0.2654], ["Si", 0.1223, 0.375, 0.2212], ["Ge", 0.3778, 0.125, 0.2212], ["Si", 0.1223, 0.875, 0.2212], ["Ge", 0.3778, 0.625, 0.2212], ["Si", 0.6223, 0.375, 0.2212], ["Ge", 0.8778, 0.125, 0.2212], ["Si", 0.6223, 0.875, 0.2212], ["Ge", 0.8778, 0.625, 0.2212], ["Si", 0.0027, 0.25, 0.1769], ["Ge", 0.2472, 0.0, 0.1769], ["Si", 0.0027, 0.75, 0.1769], ["Ge", 0.2472, 0.5, 0.1769], ["Si", 0.5027, 0.25, 0.1769], ["Ge", 0.7472, 0.0, 0.1769], ["Si", 0.5027, 0.75, 0.1769], ["Ge", 0.7472, 0.5, 0.1769], ["Si", 0.1223, 0.125, 0.1327], ["Ge", 0.3778, 0.375, 0.1327], ["Si", 0.1223, 0.625, 0.1327], ["Ge", 0.3778, 0.875, 0.1327], ["Si", 0.6223, 0.125, 0.1327], ["Ge", 0.8778, 0.375, 0.1327], ["Si", 0.6223, 0.625, 0.1327], ["Ge", 0.8778, 0.875, 0.1327], ["Si", 0.9982, 0.0003, 0.089], ["Ge", 0.2529, 0.2453, 0.0853], ["Si", 0.0021, 0.4992, 0.0913], ["Ge", 0.2473, 0.7551, 0.0871], ["Si", 0.4993, 0.0021, 0.0852], ["Ge", 0.7506, 0.2459, 0.0905], ["Si", 0.5052, 0.4998, 0.0863], ["Ge", 0.7442, 0.7512, 0.0852], ["Si", 0.1175, 0.3756, 0.0473], ["Ge", 0.379, 0.1216, 0.0329], ["Si", 0.1076, 0.8744, 0.0433], ["Ge", 0.3868, 0.637, 0.042], ["Si", 0.6235, 0.358, 0.0446], ["Ge", 0.88, 0.1289, 0.0443], ["Si", 0.6275, 0.8906, 0.0388], ["Ge", 0.874, 0.6086, 0.0455], ["Si", 0.9987, 0.2602, 0.9998], ["Ge", 0.1835, 0.0354, 0.9922], ["Si", 0.008, 0.7148, 0.0014], ["Ge", 0.2324, 0.5163, 0.0052], ["Si", 0.5532, 0.2153, 0.9922], ["Ge", 0.7281, 0.0522, 0.9938], ["Si", 0.503, 0.7717, 0.9934], ["Ge", 0.7794, 0.4442, 0.9998], ["O", 0.6175, 0.6732, 0.7293], ["Sc", 0.9005, 0.1264, 0.5947], ["Sc", 0.3464, 0.6119, 0.8535], ["Sc", 0.5793, 0.0867, 0.6382], ["O", 0.3746, 0.0446, 0.7752], ["O", 0.2352, 0.4795, 0.5541], ["Sc", 0.2376, 0.7643, 0.9521], ["Sc", 0.35, 0.0119, 0.7116], ["Sc", 0.3238, 0.5506, 0.61], ["O", 0.2535, 0.7505, 0.8114], ["O", 0.2692, 0.1636, 0.6837], ["O", 0.7873, 0.7525, 0.8002], ["O", 0.2552, 0.2298, 0.5517], ["O", 0.0177, 0.9878, 0.5813], ["Sc", 0.6352, 0.7035, 0.5994], ["Sc", 0.9535, 0.7345, 0.729], ["Sc", 0.6389, 0.401, 0.6222], ["N", 0.5875, 0.8935, 0.7869], ["N", 0.8065, 0.0188, 0.9436], ["Sc", 0.7419, 0.6149, 0.6835], ["Sc", 0.2277, 0.2906, 0.9331], ["O", 0.4308, 0.4563, 0.484], ["Sc", 0.3995, 0.8609, 0.8003], ["O", 0.5826, 0.0474, 0.5749], ["O", 0.5251, 0.7852, 0.5607], ["O", 0.2233, 0.4069, 0.6387], ["N", 0.4771, 0.9602, 0.499], ["O", 0.9905, 0.8404, 0.8757], ["Sc", 0.8876, 0.3687, 0.5356], ["Sc", 0.6656, 0.3124, 0.7192], ["O", 0.6485, 0.7802, 0.6557], ["Sc", 0.8241, 0.407, 0.912], ["Sc", 0.6332, 0.7422, 0.8376], ["Sc", 0.5904, 0.8506, 0.7212], ["O", 0.7386, 0.379, 0.7773], ["Sc", 0.1076, 0.3932, 0.833], ["Sc", 0.7059, 0.5677, 0.774], ["N", 0.1234, 0.6261, 0.9785], ["N", 0.0881, 0.3728, 0.7284], ["O", 0.6734, 0.1482, 0.7497], ["N", 0.691, 0.0758, 0.8413], ["O", 0.0158, 0.963, 0.4937], ["O", 0.1292, 0.039, 0.817], ["O", 0.6992, 0.5717, 0.8385], ["Sc", 0.3651, 0.3693, 0.7814], ["N", 0.4751, 0.2438, 0.8254], ["O", 0.0192, 0.778, 0.7924], ["Sc", 0.582, 0.4265, 0.8362], ["O", 0.9607, 0.4615, 0.487], ["N", 0.8969, 0.3481, 0.9727], ["O", 0.4032, 0.1388, 0.6177], ["Sc", 0.2311, 0.0792, 0.6257], ["Sc", 0.9692, 0.9216, 0.9335], ["Sc", 0.3941, 0.3762, 0.5391], ["Sc", 0.262, 0.7615, 0.6919], ["N", 0.2601, 0.9753, 0.5614], ["O", 0.4003, 0.8402, 0.9642], ["Sc", 0.3549, 0.9926, 0.9148], ["O", 0.5858, 0.6907, 0.9628], ["O", 0.7859, 0.7959, 0.5854], ["Sc", 0.2035, 0.4864, 0.7001], ["O", 0.744, 0.5596, 0.6109], ["Sc", 0.7762, 0.931, 0.788], ["O", 0.0223, 0.7373, 0.5593], ["Sc", 0.5591, 0.1979, 0.8846], ["O", 0.5313, 0.0305, 0.9113], ["O", 0.3834, 0.8338, 0.7317], ["O", 0.2555, 0.5, 0.8101], ["N", 0.7675, 0.8268, 0.4952], ["O", 0.764, 0.2827, 0.5806], ["O", 0.8396, 0.28, 0.7043], ["Sc", 0.1503, 0.8548, 0.5959], ["O", 0.0012, 0.2356, 0.5472], ["O", 0.3202, 0.948, 0.8548], ["N", 0.1739, 0.9375, 0.9426], ["O", 0.9584, 0.3043, 0.8073], ["O", 0.0351, 0.5674, 0.8359], ["O", 0.3499, 0.6171, 0.6698], ["Sc", 0.1266, 0.3458, 0.5836], ["N", 0.2221, 0.9131, 0.6551], ["N", 0.7051, 0.493, 0.9495], ["N", 0.6325, 0.4706, 0.6841], ["O", 0.0746, 0.1984, 0.624], ["Sc", 0.7854, 0.2235, 0.814], ["O", 0.578, 0.2528, 0.6597], ["O", 0.316, 0.4401, 0.963], ["Sc", 0.1337, 0.8749, 0.8377], ["O", 0.2091, 0.2611, 0.8033], ["Sc", 0.6933, 0.9706, 0.896], ["N", 0.6189, 0.6163, 0.4655], ["Sc", 0.3661, 0.8347, 0.5346], ["O", 0.882, 0.0858, 0.7822], ["Sc", 0.4118, 0.1009, 0.5535], ["Sc", 0.6387, 0.9081, 0.5341], ["Sc", 0.4843, 0.5424, 0.7157], ["Sc", 0.1519, 0.6283, 0.5318], ["O", 0.7329, 0.7905, 0.8875], ["Sc", 0.097, 0.2366, 0.6871], ["Sc", 0.0772, 0.5626, 0.9099], ["O", 0.0277, 0.1041, 0.7186], ["Sc", 0.6763, 0.1814, 0.5362], ["Sc", 0.9156, 0.4018, 0.746], ["N", 0.1438, 0.1262, 0.4627], ["N", 0.7992, 0.8984, 0.7195], ["Sc", 0.9079, 0.6401, 0.5991], ["O", 0.4687, 0.4943, 0.8826], ["N", 0.8591, 0.5778, 0.7337], ["O", 0.2609, 0.7458, 0.494], ["N", 0.5133, 0.4925, 0.7801], ["Sc", 0.14, 0.6382, 0.7864], ["O", 0.9879, 0.4794, 0.5777], ["O", 0.5157, 0.0005, 0.6888], ["Sc", 0.8055, 0.8737, 0.6531], ["O", 0.2278, 0.6723, 0.898], ["Sc", 0.3888, 0.302, 0.6587], ["O", 0.3092, 0.1619, 0.8975], ["O", 0.6366, 0.1124, 0.4637], ["N", 0.4676, 0.4426, 0.599], ["O", 0.9109, 0.7192, 0.6575], ["N", 0.3668, 0.3922, 0.7149], ["O", 0.799, 0.0393, 0.5466], ["Sc", 0.7656, 0.6774, 0.9391], ["Sc", 0.5103, 0.4655, 0.9433], ["N", 0.1323, 0.6597, 0.7206], ["O", 0.2604, 0.7105, 0.5776], ["Sc", 0.8433, 0.0928, 0.716], ["Sc", 0.0524, 0.1592, 0.7806], ["O", 0.4622, 0.7421, 0.846], ["O", 0.8931, 0.5796, 0.9023], ["O", 0.7704, 0.2867, 0.493], ["O", 0.5064, 0.2406, 0.531], ["Sc", 0.2975, 0.1278, 0.8318], ["Sc", 0.1251, 0.0928, 0.5313], ["Sc", 0.5554, 0.0896, 0.7925], ["N", 0.5276, 0.2825, 0.9449], ["Sc", 0.9058, 0.6982, 0.8455], ["O", 0.7923, 0.0579, 0.6449], ["O", 0.7135, 0.3172, 0.8691], ["N", 0.1091, 0.1793, 0.9734], ["Sc", 0.9013, 0.8835, 0.5359], ["N", 0.9161, 0.7714, 0.9639], ["N", 0.1151, 0.3907, 0.8973], ["O", 0.1174, 0.61, 0.46]]}, "definitions": "The barrier for holes is the channel's valence edge less the insulator's, and that for electrons is the insulator's conduction edge less the channel's. By our own rule, the glass's valence edge passes over one filled level for every 20 anions, which in oxides usually puts it 0.2 to 0.7 eV under the highest, and with nitrogen can put it further. Its conduction edge passes over up to as many empty levels that are spread over fewer than ten atoms.", "run_times": ["r²SCAN and HSE06 on the channel's crystal in our DFT code (8 atoms): 40 s on 16 vCPUs (AMD EPYC).", "melt, quench and vibrations of the glass with PET-MAD, 6 runs (106 atoms): 2,208 to 2,354 s each on 4 vCPUs (AMD EPYC).", "r²SCAN relaxation of the glass in our DFT code, 6 runs (106 atoms): 88 to 335 s each on 16 vCPUs (AMD EPYC, Intel Xeon).", "levels of the glass in our DFT code, once with HSE06 and twice with dielectric-dependent PBE0, 6 runs (106 atoms): 229 to 548 s each on 16 vCPUs (AMD EPYC, Intel Xeon).", "melt and quench of the insulator on the channel with PET-MAD, 10 runs (231 atoms): 506 to 1,883 s each on 16 vCPUs (AMD EPYC, Intel Xeon).", "r²SCAN relaxation of the stack in our DFT code, 10 runs (231 atoms): 159 to 809 s each on 16 vCPUs (AMD EPYC, Intel Xeon)."]}